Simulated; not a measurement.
{"formula": "Ru4Ir3", "space_group": "P6_3/m", "property": "Bader charges", "method": {"name": "r²SCAN, with Bader's analysis of the density", "program": "our DFT code", "known_error": "In our tests on over 100 crystals, our DFT code's and VASP's mean charges of an element differed by 0.01 e in the median, and by about 0.3 e at most, in perchlorates, where our DFT code's match a calculation with all the electrons."}, "notes": ["Sites are numbered by element in the order of the structure's list, and are given only where an element's atoms differ by 0.05 e or more.", "A Bader charge is not an oxidation state: in a salt it's usually smaller, and in an alloy it also counts how the atoms share the space.", "Our own script averages the atoms' charges, and gives any maximum of the density on a bond between two like atoms of a non-metal or metalloid to those atoms.", "Electrons between the atoms, as in an electride, count as an atom's unless the density has a maximum there.", "The values leave out spin–orbit coupling."], "structure": {"cell": {"a": 7.202, "c": 4.3}, "sites": [["Ru", "2c", "1/3", "2/3", 0.25], ["Ru", "6h", 0.4791, 0.0959, 0.25], ["Ir", "6h", 0.0469, 0.8053, 0.25]], "relaxed_in": "r²SCAN", "starting_structure": "a calculated one from the Alexandria database"}, "values": {"mean_charges_e": {"Ru": 0.16, "Ir": -0.21}, "charges_of_unlike_sites_e": {"Ru1": 0.11, "Ru2": 0.17}, "mean_basin_volumes_Å3": {"Ru": 13.1, "Ir": 14.8}}, "ground_state": {"method": "r²SCAN", "program": "our DFT code", "energy_above_hull_meV_per_atom": 15, "magnetic_order": "none"}, "run_times": {"this_property": ["Our DFT code, r²SCAN single point with Bader charges (14 atoms, 588 k-points): 9 s on 16 vCPUs (AMD EPYC)."]}}